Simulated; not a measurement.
{"formula": "Ni2IrS4", "space_group": "Imma", "property": "magnetic ground state among collinear orders", "method": {"name": "r²SCAN", "program": "dft", "known_error": "On metals of V to Ni other than oxides and halides in our tests, it told rightly whether a magnet has a net moment or is an antiferromagnet in 82 of 96, made strong magnets' net moments 14% too large on average, and gave moments to 13 of 22 that have no magnetic order. Its competing phases and elements may have used any of our builds. Put on one zero, their energies agreed within 0.13 meV per atom in nine of ten, but about one magnetic run in fifty ended in another state."}, "notes": ["The moments are spins alone, and a site's is that within a sphere whose radius is about 0.4 of its atom's shortest bond.", "A label such as Ni1 counts that element's sites, in the structure's order.", "The values with spin–orbit coupling rest on a further run, with no atom moved and the spins started along c. All the others leave it out.", "The polarisation is averaged over about 0.1 eV.", "Moments that are too large can reverse the polarisation's sign, as they do in iron.", "In our tests r²SCAN made most magnetic metals' net moments too large, a few by over half. A weak moment can be several times too large, and even a large one may not be real.", "Without a U, r²SCAN can turn an insulating sulfide or selenide with moments into a metal, as r²SCAN did GaV₄S₈ in our tests, though most such metals had no gap in HSE06 either."], "caution": "Some of these results are doubtful; see the notes after them.", "values": {"magnetic_order": "ferrimagnetic", "kind_of_order_is_decided_in_this_method": false, "net_moment_μB_per_formula_unit": 0.5, "magnetisation_T": 0.053, "site_moments_μB": {"Ni1": -0.56, "Ni2": 0.67, "Ir": 0.09, "S1": 0.04, "S2": 0.05}, "spin_polarisation_at_fermi_level_percent": 2, "with_spin_orbit": {"sizes_of_spin_moments_μB": {"Ni": {"from": 0.57, "to": 0.77}}, "net_spin_moment_μB_per_formula_unit": 0.69}, "without_it_on_the_same_k_points": {"sizes_of_spin_moments_μB": {"Ni": {"from": 0.57, "to": 0.77}}, "net_spin_moment_μB_per_formula_unit": 0.72}, "list_of_orders": [{"order": "the ground state's order (spins opposed in all of the Ni1–Ni2 pairs at 4.00 Å and none of the Ni2–Ni2 pairs at 4.08 Å)", "energy_meV_per_magnetic_atom": 0}, {"order": "spins opposed in all of the Ni1–Ni2 pairs at 4.00 Å and half of the Ni2–Ni2 pairs at 4.08 Å (0.5 μB on only 3/4 of the Ni)", "energy_meV_per_magnetic_atom": 4.6}, {"order": "spins opposed in 2/3 of the Ni1–Ni2 pairs at 4.00 Å and all of the Ni2–Ni2 pairs at 4.08 Å (0.4 μB on Ni)", "energy_meV_per_magnetic_atom": 8.3}]}, "structure": {"cell": {"a": 6.707, "b": 6.888, "c": 9.571}, "sites": [["Ni", "4c", 0.25, 0.25, 0.25], ["Ni", "4e", 0, 0.25, 0.6282], ["Ir", "4a", 0, 0, 0], ["S", "8h", 0, 0.0157, 0.2461], ["S", "8i", 0.2378, 0.25, 0.0093]], "relaxed_in": "r²SCAN", "starting_structure": "a calculated one from the Alexandria database"}, "ground_state": {"method": "r²SCAN", "program": "dft", "energy_above_hull_meV_per_atom": 6}, "notes_on_the_results": {"notes": ["By their coarse meshes of k-points, the list's energies can be several meV off.", "The magnetic order is undecided, since the lowest states are too close to rank with confidence. One of them has opposed spins and no net moment, and the values are for another. Spins are parallel out to 3.35 Å, and opposed in all of the Ni1–Ni2 pairs at 4.00 Å and in none of the Ni2–Ni2 pairs at 4.08 Å.", "This is the lowest state found from 15 collinear starts. The list's distances and energies, per Ni, are from rougher runs with fewer k-points, on the structure relaxed from parallel spins. Some spins of a parallel start turned over by themselves, so there is no relaxed parallel state to compare with. The list leaves out further states, from +9.2 up.", "It isn't a half-metal: the majority spin has a gap of 0.06 eV, but the Fermi level lies 0.27 eV below it."]}}